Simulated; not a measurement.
{"fragment": "Mo(HCl)(NH)Cl2", "formula": "MoH2NCl3", "face": "β-Mo₂N(001)", "about": "Part of a network of reactions for the thermal atomic layer deposition of Mo2N on itself. The slab was cut from the crystal at rev-vdW-DF2's lattice (a = 4.244, c = 7.987 Å), and is 10.3 Å thick, with its lowest 67% of atoms held and Mo and N outermost. In rev-vdW-DF2 it had the lowest surface energy of 12 endings with the film's own formula, of 8 low-index faces that aren't polar, each in its smallest cell. In rev-vdW-DF2's tests of this slab with Cl, CO and an adatom, a finer k-mesh than the energies' moved an energy of adsorption by up to 0.03 eV (1.3%), a wider cell (where the site was the same) by 0.01 eV (0.4%), and more held layers by 0.01 eV (0.6%), where the percentages are of those energies' mean size. In rev-vdW-DF2 3.5% of the bulk crystal's phonon modes are imaginary, down to 125i cm⁻¹, so it may distort, though this slab didn't. By that functional's static energies this ending would take up more N wherever the film is stable, so a lone fragment here binds to a face that would probably be partly covered. Vibrations are taken on a rigid slab, so by the reduced mass the stretch of a bond to one of its N, other than H's, can be a quarter or more too low. The film is taken to be this form of the crystal, though it may grow in another, or be amorphous.", "method": "Plane-wave PAW DFT. rev-vdW-DF2 made the structures and vibrations, from starts that learned potentials proposed, and r²SCAN+rVV10, optB88-vdW and RPBE are single points on those structures. optB88-vdW is close kin to rev-vdW-DF2, so their agreement shows little, and RPBE has no dispersion, so it binds large fragments too weakly. A star marks what is adsorbed. Each fragment is alone in its cell on a clean face, where a film that grows is crowded and rough. Energies are electronic, with no zero-point energy unless they say so. The slab is Mo72N36, with its lowest 72 atoms held, in a cell of 1.08 nm² by 27.5 Å, with a dipole correction. Its k-mesh is 2×2 shifted for structures and 3×3 shifted for energies, which are extrapolated from a Gaussian smearing of 0.2 eV. Each energy had a search for lower electronic states. rev-vdW-DF2's also tested for a magnet, and the other methods have spin only where it found one. Free molecules and solids were relaxed in rev-vdW-DF2 too, in cells and meshes of their own, and each method has one cutoff for them and the slab. Atoms count as bonded within 1.22 times the sum of their covalent radii plus 0.1 Å, and hollows of different stacking aren't told apart. Wavenumbers are with the slab held still, so by the reduced mass the stretch of a bond to one of its atoms is too low, by up to about half where that atom is much the lighter.", "search": "The learned potential PET-MAD relaxed 112 starts, which were made by docking it at random sites. It then tried 96 changes to the lowest. Another learned potential relaxed 144 more starts. DFT relaxed 5 of the proposed structures.", "known_errors": ["Against 9 binding energies of H, O and small molecules on Ru, Rh and Ir, derived from measurements, the mean absolute error was 0.33 eV (29% of the mean size) in rev-vdW-DF2, 0.49 (43%) in r²SCAN+rVV10, 0.33 (29%) in optB88-vdW and 0.29 (25%) in RPBE. In rev-vdW-DF2, all of them were too strong. RPBE's error is mostly that of NH₃ and two alkanes, which it binds too weakly or not at all. In rev-vdW-DF2, 7 differences between them of over 0.2 eV (0.61 on average) were 25% off, and 100% had the right sign. So rev-vdW-DF2 missed our pass mark (0.2 eV and 25%, with differences under 50% off and 85% right in sign). Trends between faces are barely tested. No measured case had a halogen, a precursor or a large ligand, or was on Mo or a compound.", "In all 26 whole reactions that were checked against tabulated enthalpies (of metal halides, carbonyls and RuO₄), all four methods put the way from the gaseous precursor to the film too far uphill, by a mean 1.6 to 1.9 eV a molecule (47% to 57% of the mean size). Their spread doesn't show this error, and how it's shared among the steps is unknown.", "A random 75 early fragments were searched again, about three times as hard and from another seed. In rev-vdW-DF2 that found a state over 0.1 eV lower (3% of a mean formation energy) in 6 of them, by at most 0.8 eV. The larger ones among them had had about 50 to 65 starts on PET-MAD, where later ones have 112."], "first_starts_that_became_something_else_on_PET-MAD": {"Mo(NH)Cl3* + H*": 51, "Mo(NH)Cl2* + Cl* + H*": 23, "Mo(HCl)(NH)Cl* + Cl*": 6, "MoH(NH)Cl* + 2 Cl*": 6, "others": 17}, "formation_energy_eV": {"reaction": "Mo(solid) + 3 HCl(g) + NH3(g) → Mo(HCl)(NH)Cl2* + 2 H2(g)", "rev-vdW-DF2": -3.67, "r²SCAN+rVV10": -4.09, "optB88-vdW": -3.92, "RPBE": -1.8, "range": "2.29 eV, 68% of their mean size (0.42 eV without RPBE)", "signs": "agree"}, "in_rev-vdW-DF2": {"bonded": "Mo to 4 Mo and 1 N; Cl to 1 Mo (×2); N to 2 Mo", "bonds_to_the_slab_Å": {"Mo1–N(s)": [2.0], "Mo1–Mo(s)": [2.62, 2.62, 2.99, 3.03], "Cl4–Mo(s)": [2.52], "Cl5–Mo(s)": [2.49], "N6–Mo(s)": [2.13, 2.17]}, "own_bonds_Å": {"Mo1–Cl2": 2.75, "Cl2–H3": 1.3, "Mo1–Cl4": 2.48, "Mo1–Cl5": 2.45, "Mo1–N6": 2.02, "N6–H7": 1.03}, "bader_charge_e": -0.91, "bader_charges_e": {"Mo1": 1.14, "Cl2": -0.28, "H3": 0.32, "Cl4": -0.61, "Cl5": -0.58, "N6": -1.25, "H7": 0.35}, "work_function_eV": {"clean": 4.15, "with_it": 3.77}, "d_band_centre_of_the_bonded_atoms_when_clean_eV": -0.3, "largest_move_of_a_slab_atom_Å": 0.41, "wavenumbers_cm-1": "44 63 70 102 125 148 160 175 202 203 243 253 298 324 349 456 586 750 813 2679 3360", "poses_and_their_eV_above_it_on_the_structures_mesh": [["Mo to 4 Mo and 1 N; Cl to 1 Mo (×2); N to 2 Mo", 0.0], ["Mo to 4 Mo; Cl to 1 Mo (×2); N to 1 Mo", 0.04], ["Mo to 4 Mo; Cl to 1 Mo (×2); N to 2 Mo", 0.55]], "structure_Å": "Mo1 0.00 0.00 1.57; Cl2 0.24 0.69 4.21; H3 1.26 -0.11 4.33; Cl4 1.68 -1.65 2.34; Cl5 -1.73 -1.56 2.35; N6 -0.08 2.00 1.29; H7 -0.12 2.70 2.04; Mo(s) 1.55 -1.24 -0.15; Mo(s) -1.44 1.86 -0.34; N(s) 0.03 0.28 -0.41; Mo(s) 1.50 1.89 -0.20; Mo(s) -1.58 -1.24 -0.11"}, "doubts": ["Some of these results are doubtful; see the notes after them."], "notes_on_the_results": {"doubts": ["In DFT 2 of its 5 starts didn't stay whole, and the lowest of those became Mo(HCl)(NH)Cl* + Cl*, so this minimum may be a high and short-lived one, whose energy is no guide to how strongly the face binds it."]}, "run_times": ["a search for a fragment's poses with the learned potential PET-MAD (115 atoms): 893 s on 16 vCPUs (Intel Xeon).", "relaxations with a learned potential, and not DFT (115 atoms): 36 s on one shared H100.", "rev-vdW-DF2 relaxation of a slab, 6 runs (108 to 115 atoms): 56 to 1,058 s each on 16 vCPUs (AMD EPYC, Intel Xeon).", "rev-vdW-DF2 single point on a slab, with a search for lower electronic states, 4 runs (108 to 115 atoms): 31 to 1,487 s each on 16 vCPUs (AMD EPYC, Intel Xeon).", "r²SCAN+rVV10 single point on a slab, with a search for lower electronic states, 2 runs (108 to 115 atoms): 227 to 273 s each on 16 vCPUs (AMD EPYC).", "optB88-vdW single point on a slab, with a search for lower electronic states, 2 runs (108 to 115 atoms): 95 to 106 s each on 16 vCPUs (AMD EPYC, Intel Xeon).", "RPBE single point on a slab, with a search for lower electronic states, 2 runs (108 to 115 atoms): 92 to 122 s each on 16 vCPUs (AMD EPYC, Intel Xeon).", "rev-vdW-DF2 force constants of an adsorbate by finite differences in the DFT code, 2 runs (115 atoms): 324 to 520 s each on 16 vCPUs (AMD EPYC)."]}